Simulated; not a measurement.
{"formula": "HfAg", "space_group": "P4/nmm", "property": "relaxed structure and ground state", "method": {"name": "HSEsol", "program": "dft", "in_general": "The crystal is relaxed with density functional theory in a plane-wave PAW code, using HSEsol, a hybrid of PBEsol with a quarter of exact exchange at short range, with spin. DFT starts from a learned potential's guess (PET-MAD or PET-OMat) where that lies near the starting structure, and from the starting structure too where the guess goes far. A few collinear magnetic orders are tried wherever a moment survives, and the relaxation keeps the starting symmetry unless such an order lowers it. All this is at 0 K, for perfectly ordered crystals, without zero-point energy, spin–orbit coupling, a Hubbard U or long-range dispersion forces. Here r²SCAN relaxes each crystal first and searches its magnetic orders. HSEsol then relaxes it again on a coarser k-mesh, and its energy is corrected to the usual mesh by the change that r²SCAN shows between the two. In HSE06, where we tested it, that leaves an error of about 2 meV per atom in an insulator, and up to 20 in a metal. Where both functionals give a crystal no moments and a gap of over 0.15 eV, and r²SCAN shows that the coarser mesh displaces its structure, that is corrected in the same way.", "caveats": ["HSEsol keeps HSE06's screening length, which HSE06's authors chose partly by its agreement with 13 solids' measured band gaps."]}, "notes": ["HSEsol began from r²SCAN's result, and ran on a coarser k-mesh. Its energy is corrected to the usual mesh by the change that r²SCAN shows between the two, which in a metal leaves it uncertain by 5 to 20 meV per atom."], "values": {"volume_Å3_per_atom": 18.99, "density_g_per_cm3": 12.52, "formation_energy_eV_per_atom": -0.131, "band_gap_eV": 0.0, "magnetic_order": "none"}, "structure": {"origin_choice": 2, "cell": {"a": 3.404, "c": 6.555}, "sites": [["Hf", "2c", 0.25, 0.25, 0.1421], ["Ag", "2c", 0.25, 0.25, 0.6136]], "relaxed_in": "HSEsol", "starting_structure": "a calculated one from the Materials Project", "before_relaxation": {"space_group": "P4/nmm", "origin_choice": 2, "cell": {"a": 3.422, "c": 6.572}, "sites": [["Hf", "2c", 0.25, 0.25, 0.1415], ["Ag", "2c", 0.25, 0.25, 0.6159]]}}, "notes_on_the_results": {"notes": ["Relaxed HfAg: space group P4/nmm, 4 atoms in the primitive cell, 18.99 Å³ per atom, 12.52 g/cm³", "Neighbours: Hf has 6 Ag (4 at 2.89, 1 at 3.09 and 1 at 3.46 Å) and 8 Hf (4 at 3.04 and 4 at 3.40 Å). Ag has 4 Ag at 2.83 Å and 6 Hf (4 at 2.89, 1 at 3.09 and 1 at 3.46 Å) [4 more Ag at 3.40 Å].", "Formation energy: −0.131 eV per atom, from hcp Hf (space group P6_3/mmc) and fcc Ag (space group Fm-3m).", "Magnetism: no moments. No lower state with moments came from a search in r²SCAN.", "r²SCAN had relaxed the crystal to 19.31 Å³ per atom.", "Band gap (HSEsol): none, so it is a metal."]}, "run_times": {"this_calculation": ["r²SCAN single point, 6 runs (4 atoms): from 4 s (405 k-points) to 11 s (2,744 k-points) on 4 vCPUs (AMD EPYC), summing to 48 s.", "r²SCAN relaxation (4 atoms, 486 k-points, 5 steps): 13 s on 4 vCPUs (AMD EPYC).", "r²SCAN relaxation (4 atoms, 2,700 k-points, 5 steps): 14 s on 16 vCPUs (AMD EPYC).", "HSEsol relaxation (4 atoms, 405 k-points, 5 steps): 3.1 min on 16 vCPUs (AMD EPYC).", "Together these used 58 vCPU-minutes."]}}